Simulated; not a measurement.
{"formula": "GdRe4Si2", "space_group": "Pnnm", "property": "Bader charges", "method": {"name": "r²SCAN, with Bader's analysis of the density", "program": "our DFT code", "known_error": "In our tests on over 100 crystals, our DFT code's and VASP's mean charges of an element differed by 0.01 e in the median, and by about 0.3 e at most, in perchlorates, where our DFT code's match a calculation with all the electrons."}, "notes": ["Sites are numbered by element in the order of the structure's list, and are given only where an element's atoms differ by 0.05 e or more.", "A Bader charge is not an oxidation state: in a salt it's usually smaller, and in an alloy it also counts how the atoms share the space.", "Our own script averages the atoms' charges, and gives any maximum of the density on a bond between two like atoms of a non-metal or metalloid to those atoms.", "Electrons between the atoms, as in an electride, count as an atom's unless the density has a maximum there.", "The values leave out spin–orbit coupling.", "The remaining notes are on the crystal's structure and ground state.", "r²SCAN can choose the wrong magnetic order in a metal."], "caution": "The crystal's structure or ground state is in some doubt; see the notes after the results.", "values": {"mean_charges_e": {"Gd": 1.6, "Re": -0.4, "Si": 0.01}, "charges_of_unlike_sites_e": {"Re1": -0.32, "Re2": -0.49}, "mean_basin_volumes_Å3": {"Gd": 15.6, "Re": 17.6, "Si": 13.2}}, "structure": {"cell": {"a": 7.13, "b": 7.614, "c": 4.144}, "sites": [["Gd", "2a", 0, 0, 0], ["Re", "4g", 0.1541, 0.3946, 0], ["Re", "4g", 0.4193, 0.1598, 0], ["Si", "4g", 0.2763, 0.6952, 0]], "relaxed_in": "r²SCAN", "starting_structure": "a calculated one from the Materials Project"}, "ground_state": {"method": "r²SCAN", "program": "our DFT code", "energy_above_hull_meV_per_atom": 0, "magnetic_order": "antiferromagnetic", "kind_of_order_is_decided_in_this_method": false}, "notes_on_the_results": {"notes": ["The remaining notes are on the crystal's structure and ground state.", "The crystal's relaxation began in space group P4_2/mnm with 14 atoms in the primitive cell, and didn't keep that symmetry.", "The magnetic order is undecided, since the lowest states are too close to rank with confidence.", "The pattern of the opposed spins is in doubt, since the order that was lowest in rougher runs seems to lack a change of structure by which the ground state gained."]}, "run_times": {"this_property": ["Our DFT code, r²SCAN single point with Bader charges (28 atoms, 192 k-points, spin-polarised): 1.9 min on 16 vCPUs (AMD EPYC)."]}}